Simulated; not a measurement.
{"formula": "TmRh4B4", "space_group": "Ccce", "property": "orbital make-up of the electronic states", "method": {"name": "r²SCAN, with Löwdin's projections of the states", "program": "our DFT code", "known_error": "In our tests on 61 crystals, our DFT code and VASP agreed within 0.05 eV on a centre and 1 point on a share nine times in ten, but another choice of orbitals often changes a share by 10 to 60% of itself, and typically moves a centre by 0.1 eV, or by 0.3 for an early metal's d and 0.7 for a metal's p."}, "notes": ["Our DFT code projects the states on free atoms' orbitals, made orthogonal by Löwdin's method, and our own script averages over energy, so counts and shares are approximate.", "A shell's centre is the mean energy of the middle 80% of its filled states, over all its element's atoms, and its marks are the means around their 10% and 90% points. Its count includes its share of the bonds, so a formally empty shell has one too.", "Energies are from the Fermi level, and states are counted down to −12 eV, or −17 for Tm 5d and B 2p. A shell may have gaps between its marks, so its centre is a mean and needn't be a level. Weight in a distant band can pull a mark far out, and the centre too.", "Densities of states are of both spins, and are converged to about 5%, except beside narrow peaks and in dips. Those at the Fermi level are averaged over about 0.1 eV, so beside a steep edge they take in its tail.", "The rest of the states lies in shells that aren't named, such as most elements' outer s, or in no orbital, as between the atoms. Most metals' empty p shells aren't projected on, so their neighbours' counts and shares take in part of that weight.", "The d shell of Tm is wide enough to take in part of the neighbours' states, so its weight in the filled states and at the Fermi level can be too high.", "The remaining notes are on the crystal's structure and ground state.", "Tm is calculated as trivalent, with its 4f electrons held in the core, so their moment and levels are left out. Its PAW file is pslibrary's, regenerated with an added f projector that was set by agreement with VASP."], "structure": {"origin_choice": 2, "cell": {"a": 7.456, "b": 22.235, "c": 7.468}, "sites": [["Tm", "4a", 0, 0.25, 0.25], ["Tm", "8f", 0, 0.5827, 0.25], ["Rh", "16i", 0.1165, 0.0414, 0.0948], ["Rh", "16i", 0.1483, 0.2064, 0.6286], ["Rh", "16i", 0.1534, 0.1244, 0.3659], ["B", "16i", 0.1386, 0.1397, 0.0803], ["B", "16i", 0.1461, 0.1973, 0.917], ["B", "16i", 0.1689, 0.0288, 0.3885]], "relaxed_in": "r²SCAN", "starting_structure": "a calculated one from the Materials Project"}, "values": {"filled_shells": {"Tm 5d": {"electrons_per_atom": 1.9, "centre_eV": -3.77, "lower_mark_eV": -9.0, "upper_mark_eV": -0.7}, "Rh 4d": {"electrons_per_atom": 8.1, "centre_eV": -3.72, "lower_mark_eV": -6.6, "upper_mark_eV": -1.4}, "B 2p": {"electrons_per_atom": 2.4, "centre_eV": -4.98, "lower_mark_eV": -8.2, "upper_mark_eV": -1.5}}, "states_at_the_fermi_level_per_eV_per_atom": 0.4, "mean_states_per_eV_per_atom_in_ranges_from_the_fermi_level": {"−1.5 to 0 eV": 0.36, "−0.3 to 0 eV": 0.39, "0 to 0.3 eV": 0.38, "0 to 1.5 eV": 0.41}, "shares_at_the_fermi_level_percent": {"Rh 4d": 56, "B 2p": 25, "Tm 5d": 11, "the rest": 7}, "states_at_the_fermi_level_per_eV_per_atom_of_its_element": {"Tm 5d": 0.41, "Rh 4d": 0.51, "B 2p": 0.23}}, "ground_state": {"method": "r²SCAN", "program": "our DFT code", "energy_above_hull_meV_per_atom": 15, "magnetic_order_without_4f_moments": "none"}, "notes_on_the_results": {"notes": ["Within 1.5 eV of the Fermi level the density of states, per eV and atom and averaged over about 0.1 eV, is highest (0.76) at the lower end of that range. Within 1.5 eV of the Fermi level it is lowest (0.088) at −1.00 eV."]}, "run_times": {"this_property": ["Our DFT code, r²SCAN single point with density of states (54 atoms, 5×5×5 k-mesh, 900-point k-mesh for the density of states): 10 min on 16 vCPUs (Intel Xeon)."]}}